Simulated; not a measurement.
{"formula": "SnAs", "space_group": "I4mm", "property": "plasma frequency and Fermi velocity", "method": {"name": "r²SCAN+rVV10", "program": "The DFT code and BoltzTraP2 26.3.1", "known_error": "In our tests on 28 metals, its plasma frequencies missed the measured ones by 13% in the median and were mostly too high, most of all in the magnets Fe and FeSn, at 1.7 and 2.6 times the measured."}, "notes": ["BoltzTraP2 interpolated the bands from 405 irreducible k-points. The sums over the Fermi surface are at 300 K, without spin–orbit coupling. The plasma frequency is Drude's, unscreened. All electrons are taken to have one mean free path λ, which isn't calculated. Correlations that make electrons heavier are left out."], "values": {"plasma_frequency_eV": 7.3, "rms_fermi_velocity_1e5_m_per_s": 14.0, "resistivity_times_mean_free_path_1e-16_ohm_m2": 13.3, "lowest_plasma_frequency_eV": 2.74, "highest_plasma_frequency_eV": 8.72, "resistivity_times_mean_free_path_along_best_axis_1e-16_ohm_m2": 9.37, "resistivity_times_mean_free_path_along_worst_axis_1e-16_ohm_m2": 78.2}, "structure": {"cell": {"a": 3.956, "c": 6.274}, "sites": [["Sn", "2a", 0, 0, 0], ["As", "2a", 0, 0, 0.4295]], "relaxed_in": "r²SCAN+rVV10", "starting_structure": "a calculated one from the Alexandria database"}, "ground_state": {"method": "r²SCAN+rVV10", "program": "dft", "energy_above_hull_meV_per_atom": 0, "magnetic_order": "none"}, "notes_on_the_results": {"notes": ["The plasma frequency is 8.72 eV in the ab plane and 2.74 along c, with a root mean square of 7.30. On their own k-mesh, these sums have 0.26 states per eV and atom at the Fermi level.", "The resistivity times λ is 9.37 × 10⁻¹⁶ Ω m² in the ab plane and 78.2 along c, with a harmonic mean of 13.3."]}, "run_times": {"this_property": ["r²SCAN+rVV10 single point with band energies, 3 runs (2 atoms, 10×10×10 k-mesh): from 7 s (bands at 163 k-points) to 10 s (bands at 320 k-points) on 4 vCPUs (AMD EPYC), summing to 26 s.", "BoltzTraP2, band interpolation and Boltzmann transport, 2 runs (2 atoms, 2 bands): 6 s (163 irreducible k-points) and 7 s (405 irreducible k-points) on 4 vCPUs (Intel Xeon).", "Together these used 2.6 vCPU-minutes."]}}